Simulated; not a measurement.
{"formula": "GdMg2Ag", "space_group": "Fm-3m", "property": "optical response and colour of a metal", "method": {"name": "r²SCAN", "program": "dft", "known_error": "In our tests on 21 metals, its reflectance near 633 nm missed the measured one by 4 percentage points in the median, but by 19 to 28 in copper, TiN and AuAl₂, and in an earlier test by 38 in VN."}, "notes": ["The spectrum is that of independent particles, without local fields or spin–orbit coupling. The free electrons' damping isn't calculated, but taken as 0.1 eV. The transitions between bands are smeared by 0.1 eV, and their lifetimes, which would smooth peaks and dips, are left out.", "A reflectance is a flat surface's at normal incidence, and the colour is that of its mirror reflection in daylight. They and ε are means over polarisations. The film is free-standing and has that mean ε, and the sunlight is AM1.5G. The sphere is far smaller than the wavelength, and a value for a range is a mean over photon energy. The dip is the lowest clear local minimum from 390 to 750 nm, and its place is only rough.", "The lowest plasmon is taken as the first energy at which ε₁ rises through zero with an ε₂ under 2, or under 5 if that zero is sharp. The strongest peak of energy loss can lie far higher. Over 8 eV ε₁ often grazes zero, so the plasmon can be many eV wide, and another zero could have counted. Its energy hasn't been tested against measurement.", "The remaining notes are on the crystal's structure and ground state.", "A real form can lie above another if it is made at high pressure or temperature. DFT can also misrank two forms, as r²SCAN puts rutile above anatase, and hcp Co above bcc.", "r²SCAN can choose the wrong magnetic order in a metal."], "caution": "The crystal's structure or ground state is in some doubt; see the notes after the results.", "structure": {"cell": {"a": 7.062}, "sites": [["Gd", "4a", 0, 0, 0], ["Mg", "8c", 0.25, 0.25, 0.25], ["Ag", "4b", 0.5, 0.5, 0.5]], "relaxed_in": "r²SCAN", "starting_structure": "a calculated one from the Materials Project"}, "values": {"unscreened_plasma_energy_of_free_electrons_eV": 2.91, "polarisation_of_plasmon_and_onset": "in the direction in which the crystal conducts best", "lowest_plasmon_eV": 11.23, "interband_onset_eV": null, "reflectance_percent": {"450 nm": 54, "550 nm": 48, "633 nm": 48, "650 nm": 48}, "permittivity_at_633_nm": {"ε1": 0.68, "ε2": 15}, "dip_in_reflectance": {"wavelength_nm": 510, "reflectance_percent": 47}, "interband_ε2": {"0.5 eV": 58, "0.75 eV": 42, "1 eV": 28, "1.25 eV": 18, "1.5 eV": 17, "2 eV": 15, "3 eV": 9.0, "5 eV": 7.6}, "colour_CIELAB": {"L*": 75, "a*": 3, "b*": -4, "C*": 5}, "sunlight_absorbed_by_an_opaque_piece_percent": 46, "daylight_through_a_10_nm_film_percent": 31, "width_of_hyperbolic_range_eV": null, "absorption_of_a_small_sphere_in_water_um2_per_um3": {"400 to 700 nm": 20, "700 to 1350 nm": 7.7}, "mean_interband_ε2_from_800_to_2500_nm": 31}, "ground_state": {"method": "r²SCAN", "program": "dft", "energy_above_hull_meV_per_atom": 134, "magnetic_order": "antiferromagnetic"}, "notes_on_the_results": {"notes": ["The free electrons' plasma energy is 2.91 eV (3.3 along c, 2.7 along b and 2.7 along a). The plasmon is given for light polarised in the direction in which the crystal conducts best. That polarisation's ε₁ first rises through zero at 1.47 eV, but with an ε₂ of 15 that is too damped to count as a plasmon. The lowest zero that is sharp, or has little loss, is the plasmon at 11.23 eV.", "For light polarised in the direction in which the crystal conducts best, the ε₂ of the transitions between bands is already over 1 at 0.3 eV, the lowest energy that is looked at, so no onset is given. A clear window, in which it stays under 1 just above the plasmon, is looked for only where the plasmon lies under 5 eV.", "At 633 nm, by axis, ε is −0.83 + 16i along b, −0.83 + 16i along a and 3.7 + 14i along c. Depending on the polarisation, the reflectance runs from 44 to 51%, a contrast of 7 points.", "The absorption of a small sphere of it in water has no strong, clear peak between 0.5 and 5 eV, but rises to 69 μm² per μm³ by 5 eV. The sphere's plasmon needs ε₁ near −3.5 and a small ε₂.", "From 1.47 eV to 2.58 eV, ε₁ is negative for one polarisation and positive for another, and that is the widest of several such stretches. But to count as hyperbolic it has to be larger in size than ε₂ in both, and no such range is 0.05 eV wide. Within that stretch it comes nearest at 2.28 eV, where ε is −1.5 + 13i at 40° from b and 3.0 + 15i along c.", "r²SCAN puts the filled d bands of Ag too high, so any transitions from them begin too low, in a true metal by some tenths of an eV. These are the figures of the magnetic order that is given, and can change much with that order. The plasma energy and colour can be far off if the moments are false. Its magnetic order, with its orbitals, has less symmetry than the structure, and so adds to any difference between polarisations. Domains, or warmth, would average that part out. r²SCAN misplaces the f levels of Gd, so the transitions from or to them are unreliable.", "The order of its spins splits polarisations that the structure makes alike, so its contrast between polarisations and any hyperbolic range may owe something to that order, and aren't given as values.", "The remaining notes are on the crystal's structure and ground state.", "Another structure of this formula, one from Alexandria in space group Cmcm, lies 131 meV per atom below the crystal.", "In its magnetic order, a distortion strains the crystal by up to 1.4%, which is averaged out in the structure that is given."]}, "run_times": {"this_property": ["r²SCAN single point with independent-particle optics (8 atoms, 490 k-points, 75 empty bands, spin-polarised): 44 min on 4 vCPUs (AMD EPYC)."]}}